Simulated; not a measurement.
{"formula": "PrOs2B2", "space_group": "Fddd", "property": "optical response and colour of a metal", "method": {"name": "r²SCAN", "program": "our DFT code", "known_error": "In our tests on 21 metals, its reflectance near 633 nm missed the measured one by 4 percentage points in the median, but by 19 to 28 in copper, TiN and AuAl₂, and in an earlier test by 38 in VN."}, "notes": ["The spectrum is that of independent particles, without local fields or spin–orbit coupling. The free electrons' damping isn't calculated, but taken as 0.1 eV. The transitions between bands are smeared by 0.1 eV, and their lifetimes, which would smooth peaks and dips, are left out.", "A reflectance is a flat surface's at normal incidence, and the colour is that of its mirror reflection in daylight. They and ε are means over polarisations. The film is free-standing and has that mean ε, and the sunlight is AM1.5G. The sphere is far smaller than the wavelength, and a value for a range is a mean over photon energy.", "The 4f electrons of Pr are held in the core, so every transition from or to them is missing.", "The lowest plasmon is taken as the first energy at which ε₁ rises through zero with an ε₂ under 2, or under 5 if that zero is sharp. The strongest peak of energy loss can lie far higher. Over 8 eV ε₁ often grazes zero, so the plasmon can be many eV wide, and another zero could have counted. Its energy hasn't been tested against measurement.", "The remaining notes are on the crystal's structure and ground state.", "Pr is calculated as trivalent, with its 4f electrons held in the core, so their moment and levels are left out. Its PAW file is pslibrary's, regenerated with an added f projector that was set by agreement with VASP.", "The ground state's values with spin–orbit coupling are our DFT code's without it, plus the changes that VASP finds in r²SCAN, since our DFT code can't add it with our PAW files that hold 4f electrons in the core."], "values": {"unscreened_plasma_energy_of_free_electrons_eV": 2.87, "least_unscreened_plasma_energy_over_polarisations_eV": 1.99, "polarisation_of_plasmon_and_onset": "along b", "lowest_plasmon_eV": 17.38, "interband_onset_eV": null, "reflectance_percent": {"450 nm": 43, "550 nm": 52, "633 nm": 54, "650 nm": 54}, "permittivity_at_633_nm": {"ε1": 5.7, "ε2": 24}, "interband_ε2": {"0.5 eV": 39, "0.75 eV": 23, "1 eV": 21, "1.25 eV": 19, "1.5 eV": 21, "2 eV": 23, "3 eV": 13, "5 eV": 9.0}, "colour_CIELAB": {"L*": 77, "a*": -3, "b*": 8, "C*": 8}, "sunlight_absorbed_by_an_opaque_piece_percent": 49, "daylight_through_a_10_nm_film_percent": 22, "width_of_hyperbolic_range_eV": 0.0, "absorption_of_a_small_sphere_in_water_um2_per_um3": {"400 to 700 nm": 14, "700 to 1350 nm": 4.3}, "mean_interband_ε2_from_800_to_2500_nm": 23}, "structure": {"origin_choice": 2, "cell": {"a": 6.591, "b": 9.169, "c": 10.071}, "sites": [["Pr", "8a", 0.125, 0.125, 0.125], ["Os", "16g", 0.125, 0.125, 0.4886], ["B", "16f", 0.125, 0.4414, 0.125]], "relaxed_in": "r²SCAN", "starting_structure": "a calculated one from the Materials Project"}, "ground_state": {"method": "r²SCAN", "program": "our DFT code", "energy_above_hull_meV_per_atom": 0, "magnetic_order_without_4f_moments": "none"}, "notes_on_the_results": {"notes": ["The free electrons' plasma energy is 2.87 eV (2.0 along a, 3.3 along b and 3.1 along c). The plasmon is given for light polarised along b, where the crystal conducts best. That polarisation's ε₁ first rises through zero at 1.03 eV, but with an ε₂ of 23 that is too damped to count as a plasmon. The lowest zero that is sharp, or has little loss, is the plasmon at 17.38 eV.", "Up to 8 eV, the mean ε₂ of the transitions between bands has a local peak of 25 at 1.8 eV. For light polarised along b, the ε₂ of the transitions between bands is already over 1 at 0.3 eV, the lowest energy that is looked at, so no onset is given. A clear window, in which it stays under 1 just above the plasmon, is looked for only where the plasmon lies under 5 eV.", "At 633 nm, depending on the polarisation, it reflects 55% along a, 55% along b and 51% along c, a contrast of 4 points.", "The absorption of a small sphere of it in water has no strong, clear peak between 0.5 and 5 eV, but rises to 43 μm² per μm³ by 5 eV. The sphere's plasmon needs ε₁ near −3.5 and a small ε₂.", "From 3.66 eV to 4.77 eV, ε₁ is negative for one polarisation and positive for another, and that is the widest of several such stretches. But to count as hyperbolic it has to be larger in size than ε₂ in both, and no such range is 0.05 eV wide. Within that stretch it comes nearest at 4.63 eV, where ε is 1.1 + 9.2i along a, −1.2 + 9.5i along b and 1.3 + 9.6i along c."]}, "run_times": {"this_property": ["Our DFT code, r²SCAN single point with independent-particle optics (10 atoms, 8×8×8 k-mesh, 77 empty bands): 36 min on 4 vCPUs (AMD EPYC)."]}}